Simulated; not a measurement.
{"formula": "CdZnTe2", "space_group": "I-42d", "property": "self-trapping of a carrier as a small polaron", "of": {"carrier": "electron"}, "method": {"name": "r²SCAN+rVV10 supercell at one k-point, searched from several distortions in PBEsol, with the carrier's self-interaction avoided by taking its energy from an orbital of the distorted, neutral cell and its forces from a run with a twentieth of it", "program": "VASP 6.6.1, with our DFT code for the permittivities", "known_error": "In 34 cases in oxides and halides, of which only three were free holes, it agreed with measurement on whether a carrier traps itself."}, "notes": ["A starting distortion around a single atom was calculated for Cd and Zn, and for no other element.", "The values leave out spin–orbit coupling.", "The remaining notes are on the crystal's structure and ground state.", "Only estimates put some other structures of this formula higher, so one may still be lower. They rest partly on a stored DFT result in VASP's r²SCAN+rVV10, shifted by a fit to the scale of our DFT code's r²SCAN+rVV10, and partly on a structure that a learned potential relaxed, and DFT didn't.", "The gap in r²SCAN+rVV10 is typically 20 to 30% too narrow, by our tests.", "With spin–orbit coupling a gap in r²SCAN+rVV10 is usually too narrow, so it needn't be nearer the real one than the gap without."], "structure": {"cell": {"a": 6.321, "c": 12.476}, "sites": [["Cd", "4a", 0, 0, 0], ["Zn", "4b", 0, 0, 0.5], ["Te", "8d", 0.2745, 0.25, 0.125]], "relaxed_in": "r²SCAN+rVV10", "starting_structure": "a calculated one from the Materials Project"}, "values": {"trapping_energy_eV": 0.0}, "ground_state": {"method": "r²SCAN+rVV10", "program": "our DFT code", "energy_above_hull_meV_per_atom": 4, "magnetic_order": "none"}, "notes_on_the_results": {"notes": ["The supercell has 48 atoms, and its images lie 11.8 Å apart. In that cell, at one mean-value k-point, away from Γ, VASP relaxed two starting distortions with PBEsol, in which none bound the electron, and then the likeliest of them with r²SCAN+rVV10. In r²SCAN+rVV10, at that k-point, the undistorted cell's lowest empty orbital is 51% on Te, 24% on Zn and 24% on Cd, counting only what lies within spheres about the atoms, which would miss much of it if it is s-like.", "No self-trapped electron was found. From the likeliest starting structure it spread too far to count as localised in both functionals, even when the forces that it exerts on the atoms were artificially increased. So the trapping energy is given as 0. A large polaron, wider than the cell, isn't ruled out."]}, "run_times": {"this_property": ["Our DFT code, r²SCAN single point, 2 runs (8 atoms): 7 s (36 k-points) and 10 s (147 k-points) on 4 vCPUs (AMD EPYC).", "Our DFT code, r²SCAN single point with band energies, 2 runs (8 atoms, 36 k-points): 8 s (bands at 3 k-points) and 14 s (bands at 39 k-points) on 4 vCPUs (AMD EPYC).", "Our DFT code, r²SCAN DFPT Γ-point phonons, permittivity and Born charges with their ground state (8 atoms, 5×5×5 k-mesh, 7×7×7 k-mesh for the density and further k-points of its own for the field's response): 1.8 min on 16 vCPUs (AMD EPYC).", "pydefect, finite-size charge corrections: 3 s on 4 vCPUs (Intel Xeon)."]}}